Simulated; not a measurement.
{"title": "A matched pair for the selective deposition of Mo: MoCl₅, with aniline as the inhibitor, on Mo(110) and on H-terminated cristobalite", "precursor": "MoCl₅ [molybdenum pentachloride]", "inhibitor": "aniline", "co-reactant": "H₂ [hydrogen]", "series": ["Selective deposition: MoCl₅ [molybdenum pentachloride], after aniline, on two surfaces. The first is bare Mo(110), and the second is each member in turn"], "method": "Plane-wave PAW DFT, on periodic slabs. Learned potentials quenched any glass and proposed the poses and paths, and r²SCAN+rVV10 refined the lowest, so it gives the structures, bond lengths and charges. The other functionals' energies are single points on those structures, with hybrids only where the slab has a gap. A lower pose or path may exist, and only a few sorts of first reaction were searched. On a layer those were up to three sorts at what is left of the surface, and one attack on the inhibitor.", "known_errors": "Such calculations failed our test of whether they predict a measured selectivity. A kinetic rule, which we fixed beforehand, turned their energies into a call of growth on one surface, on the other, or with no selectivity. It was right for 22 of 50 published cases (44%), where always saying “no selectivity” is right for 25. Of the 25 selective cases it got 6 and had 3 backwards, and it called 9 of the other 25 selective. Where all the functionals agreed it was right for 19 of 38. On 24 further cases it got 11, as does that same guess. This tests the slabs, the energies and that rule together, and says nothing of any one energy's accuracy. The simpler comparisons of rates that are given here weren't tested themselves, and neither they nor the methods' agreement should be read as a forecast of whether or where a film grows. Each surface is one small, ideal patch, which is taken to stay as it is. A rate is that of the most reactive site that was found, however scarce, so a face with few such sites can seem as reactive as one with many. Steps, grain boundaries, dirt, later reactions, the precursor's decomposition in the gas and the growth of nuclei are left out, so a ratio of first steps' rates isn't a film's selectivity. This method's transition states missed our check against measurements: r²SCAN+rVV10 put 18 of 19, mostly of small molecules on silicon and metals, lower against the gas than experiments do, and was off by 0.38 eV on average (76% of their mean size, or 3.7 decades in a rate at 250 °C), and rev-vdW-DF2 by 0.30 eV (59%). A second check judged r²SCAN+rVV10's mean errors by pass marks that we fixed beforehand. Its measurements are mostly of small molecules, and its desorptions mostly of weakly bound ones, near 200 K. The 55 free-energy barriers to desorption from metals were 22% off, mostly too high, which passes, but is no better than guessing one value for all (rev-vdW-DF2 was 30% off, mostly too low, and misses). Without Au and Ag r²SCAN+rVV10's error is 32%, which would miss. The 31 on bare oxides and graphite were 18% off, which passes (rev-vdW-DF2 was 29% off, and misses). The 20 prefactors of desorption were 1.5 decades off, mostly too high, which only just passes, but is no better than guessing one value for all. The 16 free-energy barriers to a first reaction on metals were 26% off, mostly too low, which misses (rev-vdW-DF2 was 26% off, mostly too low, and misses). The 14 free-energy barriers to a layer's decomposition on metals were 51% off, mostly too high, which misses, and is no better than guessing one value for all (rev-vdW-DF2 was 50% off, and misses). The worst was four times too high, in a perfect layer that left its fragments no free site, and 3 more layers gave no value. The 10 chances that a precursor reacts at a collision were 4.2 decades off, too high in 8, which misses, and is no better than guessing one value for all (rev-vdW-DF2 was 4.0 decades off, too high in 8, and misses). About half of those references are our estimates from the dose that saturates a face, whereas the calculation is for its best site. The 12 chances that H₂ or CH₄ reacts at a collision with a metal were 1.6 decades off, too high in 12, which passes (rev-vdW-DF2 was 1.0 decades off, too high in 10, and passes). The 43 full layers' densities were 27% off, which misses. On metals the outcome was right for 42 of 43 molecules that react on heating, and 18 of 27 that leave whole, which misses. Another 5 of its slowest cases hadn't ended. No rate was checked for a precursor of Mo, Ru or Hf, on a native oxide, or for any precursor on a layer.", "definitions": "Energies are electronic ones, in eV, with no zero-point term. A binding energy, a top and a reaction energy count from the surface and the molecule apart, and are negative where they lie lower. A reaction's top is its highest saddle, or what stands in for one, and its products may lie higher still. Its barrier is that top above the whole molecule's bound state, as it's given. No barrier was searched between that state and the gas or a path's start, so the desorption barrier is taken as the binding's size. A reaction's values are those of the site where its path was followed, and its product may lie lower at another. A table of the fastest reaction's rates takes each method's own fastest at each temperature. But on a layer each reaction's way in from the gas was followed too, and gives the top where it's the harder step. A layer's loss counts from the intact layer, with any co-reactant apart. It's that of one of the better-held molecules, so a weaker one may go sooner, and the last ones later. A method that has no value for it is given r²SCAN+rVV10's in the fates. Those and the uptakes are a freshly dosed layer's, before any co-reactant. A star marks what is bound to the surface, and ·H a molecule or ligand that has taken up a hydrogen.", "rates": {"about": "Rates are by transition-state theory, from each named method's energies on r²SCAN+rVV10's structures, with a value for each temperature. The spread is the range of the methods' logarithms. rev-vdW-DF2 and optB88-vdW are close kin, so their agreement shows little. Gases are ideal, with their translation, rigid rotation, symmetry number and spin. Calculated vibrations are r²SCAN+rVV10's harmonic ones, of the whole molecule and of the surface's light atoms that it engages. A small imaginary one counts as real, and any under 50 cm⁻¹ is raised to that. Vibrations from the clean face are r²SCAN+rVV10's harmonic ones for the same sort of state without the inhibitor, so they leave out any entropy that crowding takes. Estimated vibrations come from a rule of ours, which turns a gas's rigid motions into soft vibrations and is fitted to calculated ones, so their prefactors are only typical ones. On 919 calculated states, most of them outside that fit, it misses the free energy's thermal part by 12% on average (about 13-fold in a rate at 280 °C), and by far more with bulky ligands, so it's shifted to match a like calculated state where there is one. Every site is taken to cover 0.2 nm², to match the calculated one, to ignore its neighbours and to trap each molecule that strikes it while it's empty. Desorption follows from that by detailed balance. “At once” marks a constant over kT/h, about 10¹³ s⁻¹, where this theory fails and no spread is given. A reaction's rate is how fast an unreacted site is converted for good, if that were its only reaction. A product can fall back until its by-product leaves, or until a further step uses it up, which is assumed to take a second. Only the time that a site spends unreacted is counted, so a rate can exceed that step's. A reaction with no barrier, whose product lies below the bound molecule, is taken straight from the gas, with no wait as that molecule, so its rate is an upper limit. A layer's group that leaves as a molecule counts as lost only once it's in the gas. An H atom that splits off an arriving molecule on a metal is assumed not to return. The rate includes the wait for a molecule, so it can't exceed the collisions, and methods that all reach that limit may still differ on the barrier. Tunnelling, other conformers and a weakly bound molecule's free gliding are left out, so the spread isn't the whole error. These are single steps on an ideal face, and not rates of growth.", "celsius": [250, 400, 550], "pressures_Pa": {"precursor": 10, "inhibitor": 100, "co-reactant": 100}}, "surfaces": {"Mo(110)": {"is": "bare Mo(110)", "work_function_eV": {"r²SCAN+rVV10": 4.74}}, "H-terminated cristobalite": {"is": "α-cristobalite SiO₂(101) with 4.9 Si–H per nm²", "slab's_band_edges_from_the_vacuum_eV": {"r²SCAN+rVV10": {"highest_filled": -8.14, "lowest_empty": -0.74}, "HSE06-D3(BJ)": {"highest_filled": -8.93, "lowest_empty": -0.38}}}}, "precursor_on_the_clean_surfaces": {"Mo(110)": {"cell": "1.12 nm², 64 atoms before the gas, 3×3 k-points and 510 eV", "doubts": ["Some of these results are doubtful; see the notes after them."], "whole_molecule": {"held_by": "4 bonds between its Mo and the face's Mo and 8 bonds between its Cl and the face's Mo", "shortest_distances_Å": {"its Mo to the face's Mo": 2.58, "its Cl to the face's Mo": 2.41}, "its_most_stretched_bond": "Mo–Cl, by 16%", "bader_charge_of_the_bound_molecule_e": -1.8, "binding_energy_eV": {"r²SCAN+rVV10": -6.78, "rev-vdW-DF2": -6.31, "optB88-vdW": -6.23, "spread": "0.55 eV (8%)"}, "vibrations": "calculated", "desorption": {"log10_prefactor_per_second_at_400_C": 17.4, "log10_rate_constant_per_second": {"r²SCAN+rVV10": [-46.6, -32.3, -23.3], "rev-vdW-DF2": [-42.0, -28.8, -20.4], "optB88-vdW": [-41.3, -28.2, -19.9], "spread": [5.3, 4.1, 3.4]}}}, "fastest_reaction_by_r²SCAN+rVV10_at_400_C": {"equation": "MoCl₅ → MoCl₄* + Cl*", "doubts": ["Some of these results are doubtful; see the notes after them."], "sort": "scission of its Mo–Cl bond", "bader_charge_of_the_gas's_atoms_at_its_end_e": -2.19, "reaction_energy_eV": {"r²SCAN+rVV10": -7.56, "rev-vdW-DF2": -6.98, "optB88-vdW": -6.85, "spread": "0.71 eV (9%)"}, "vibrations": "calculated", "notes_on_the_results": {"doubts": ["No barrier was found on the path to its product, so its rate is an upper limit."]}}, "log10_rate_of_the_fastest_reaction_per_site_per_second": {"r²SCAN+rVV10": [4.1, 4.1, 4.0], "rev-vdW-DF2": [4.1, 4.1, 4.0], "optB88-vdW": [4.1, 4.1, 4.0], "spread": [0.0, 0.0, 0.0]}, "notes_on_the_results": {"doubts": ["The search for poses also met a reacted state (MoCl₅ → MoCl₃* + Cl* + Cl*) at about -7.7 eV in r²SCAN+rVV10, below the bound molecule and every product on the surface that is given. No path to it is given, so the molecule may be held more firmly than these values and rates suggest."]}}, "H-terminated cristobalite": {"cell": "1.63 nm², 104 atoms before the gas, 1×1 k-points and 540 eV", "whole_molecule": {"held_by": "no bond or hydrogen bond, going by distances", "shortest_distances_Å": {"its Mo to the face's O": 3.57}, "its_most_stretched_bond": "Mo–Cl, by 4%", "bader_charge_of_the_bound_molecule_e": -0.01, "binding_energy_eV": {"r²SCAN+rVV10": -0.46, "rev-vdW-DF2": -0.4, "optB88-vdW": -0.6, "HSE06-D3(BJ)": -0.64, "spread": "0.24 eV (52%)"}, "vibrations": "calculated", "desorption": {"log10_rate_constant_per_second": {"r²SCAN+rVV10": ["at once", "at once", "at once"], "rev-vdW-DF2": ["at once", "at once", "at once"], "optB88-vdW": [12.1, 13.1, "at once"], "HSE06-D3(BJ)": [11.7, 12.8, "at once"]}}}, "fastest_reaction_by_r²SCAN+rVV10_at_400_C": {"equation": "Si–H* + MoCl₅ → Si–Cl* + MoHCl₄", "sort": "a swap of its Cl for the hydrogen of the face's Si–H", "lengths_at_its_top_Å": {"Si–H, parting": 1.61, "Si–Cl, forming": 2.49, "Mo–H, forming": 1.82}, "barrier_eV": {"r²SCAN+rVV10": 0.8, "rev-vdW-DF2": 0.85, "optB88-vdW": 0.88, "HSE06-D3(BJ)": 0.77, "spread": "0.11 eV (14%)"}, "top_eV": {"r²SCAN+rVV10": 0.34, "rev-vdW-DF2": 0.44, "optB88-vdW": 0.29, "HSE06-D3(BJ)": 0.13, "spread": "0.31 eV (91%)"}, "reaction_energy_with_the_by_product_in_the_gas_eV": {"r²SCAN+rVV10": -0.3, "rev-vdW-DF2": -0.18, "optB88-vdW": -0.17, "HSE06-D3(BJ)": -0.46, "spread": "0.29 eV (97%)"}, "desorption_barrier_of_the_by_product_eV": {"r²SCAN+rVV10": 0.39, "rev-vdW-DF2": 0.31, "optB88-vdW": 0.47, "HSE06-D3(BJ)": 0.53, "spread": "0.22 eV (56%)"}, "vibrations": "calculated", "log10_prefactor_per_second_at_400_C": 11.9}, "log10_rate_of_the_fastest_reaction_per_site_per_second": {"r²SCAN+rVV10": [-4.9, -4.0, -3.3], "rev-vdW-DF2": [-5.8, -4.7, -4.0], "optB88-vdW": [-4.3, -3.5, -3.0], "HSE06-D3(BJ)": [-2.8, -2.4, -2.1], "spread": [3.0, 2.3, 1.9]}, "other_reactions": [{"equation": "Si–H* + MoCl₅ → Si–MoCl₄* + HCl", "r²SCAN+rVV10": {"reaction_energy_with_the_by_product_in_the_gas_eV": 0.57}}]}}, "inhibitor_on_the_clean_surfaces": {"Mo(110)": {"cell": "1.12 nm², 64 atoms before the gas, 3×3 k-points and 510 eV", "whole_molecule": {"held_by": "10 bonds between its C and the face's Mo and 1 bond between its N and the face's Mo", "shortest_distances_Å": {"its C to the face's Mo": 2.2, "its N to the face's Mo": 2.3}, "its_most_stretched_bond": "C–C, by 5%", "bader_charge_of_the_bound_molecule_e": -0.97, "binding_energy_eV": {"r²SCAN+rVV10": -3.47, "rev-vdW-DF2": -3.16, "optB88-vdW": -2.94, "spread": "0.53 eV (15%)"}, "vibrations": "calculated", "desorption": {"log10_prefactor_per_second_at_400_C": 18.8, "log10_rate_constant_per_second": {"r²SCAN+rVV10": [-14.3, -6.9, -2.2], "rev-vdW-DF2": [-11.3, -4.6, -0.3], "optB88-vdW": [-9.2, -2.9, 1.0], "spread": [5.1, 4.0, 3.2]}}}, "fastest_reaction_by_r²SCAN+rVV10_at_400_C": {"equation": "aniline → NHPh* + H*, by N–H scission", "doubts": ["Some of these results are doubtful; see the notes after them."], "sort": "scission of its N–H bond", "lengths_at_its_top_Å": {"N–H, parting": 1.4}, "bader_charge_of_the_gas's_atoms_at_its_end_e": -1.69, "barrier_eV": {"r²SCAN+rVV10": 0.92, "rev-vdW-DF2": 0.9, "optB88-vdW": 0.92, "spread": "0.02 eV (2%)"}, "top_eV": {"r²SCAN+rVV10": -2.55, "rev-vdW-DF2": -2.26, "optB88-vdW": -2.02, "spread": "0.53 eV (21%)"}, "reaction_energy_eV": {"r²SCAN+rVV10": -3.72, "rev-vdW-DF2": -3.34, "optB88-vdW": -3.16, "spread": "0.56 eV (15%)"}, "vibrations": "calculated", "log10_prefactor_per_second_at_400_C": 13.5, "notes_on_the_results": {"doubts": ["By r²SCAN+rVV10 at 400 °C its H could return within a second, so its rate holds only if that H is carried off.", "Its reaction energy is that of a lower form of the product, to which no way was calculated."]}}, "log10_rate_of_the_fastest_reaction_per_site_per_second": {"r²SCAN+rVV10": [5.3, 5.3, 5.3], "rev-vdW-DF2": [5.3, 5.3, 5.3], "optB88-vdW": [5.3, 5.3, 5.3], "spread": [0.0, 0.0, 0.0]}, "other_reactions": [{"equation": "aniline → C₆H₆N* + H*, by C–H scission", "r²SCAN+rVV10": {"reaction_energy_eV": -3.48}}]}, "H-terminated cristobalite": {"cell": "1.63 nm², 104 atoms before the gas, 1×1 k-points and 540 eV", "whole_molecule": {"held_by": "1 hydrogen bond between its H and the face's O", "shortest_distances_Å": {"its H to the face's O": 2.25}, "bader_charge_of_the_bound_molecule_e": 0.02, "binding_energy_eV": {"r²SCAN+rVV10": -0.46, "rev-vdW-DF2": -0.42, "optB88-vdW": -0.58, "HSE06-D3(BJ)": -0.55, "ωB97M-V": -0.51, "spread": "0.16 eV (35%)"}, "vibrations": "calculated", "desorption": {"log10_rate_constant_per_second": {"r²SCAN+rVV10": ["at once", "at once", "at once"], "rev-vdW-DF2": ["at once", "at once", "at once"], "optB88-vdW": [12.1, 13.0, "at once"], "HSE06-D3(BJ)": [12.3, "at once", "at once"], "ωB97M-V": [12.7, "at once", "at once"]}}}, "fastest_reaction_by_r²SCAN+rVV10_at_400_C": {"equation": "Si–H* + aniline → Si–NHPh* + H₂", "sort": "coupling of its N–H with the face's Si–H, which frees H₂", "lengths_at_its_top_Å": {"Si–H, parting": 1.79, "N–H, parting": 1.22, "H–H, forming": 1.11, "N–Si, forming": 1.89}, "barrier_eV": {"r²SCAN+rVV10": 1.87, "rev-vdW-DF2": 1.89, "optB88-vdW": 1.95, "HSE06-D3(BJ)": 1.94, "ωB97M-V": 2.02, "spread": "0.15 eV (8%)"}, "top_eV": {"r²SCAN+rVV10": 1.42, "rev-vdW-DF2": 1.47, "optB88-vdW": 1.37, "HSE06-D3(BJ)": 1.39, "ωB97M-V": 1.51, "spread": "0.14 eV (10%)"}, "reaction_energy_with_the_by_product_in_the_gas_eV": {"r²SCAN+rVV10": -0.75, "rev-vdW-DF2": -0.67, "optB88-vdW": -0.82, "HSE06-D3(BJ)": -0.75, "ωB97M-V": -0.78, "spread": "0.15 eV (20%)"}, "desorption_barrier_of_the_by_product_eV": {"r²SCAN+rVV10": 0.05, "rev-vdW-DF2": 0.06, "optB88-vdW": 0.08, "HSE06-D3(BJ)": 0.07, "ωB97M-V": 0.06, "spread": "0.03 eV"}, "vibrations": "calculated", "log10_prefactor_per_second_at_400_C": 11.9}, "log10_rate_of_the_fastest_reaction_per_site_per_second": {"r²SCAN+rVV10": [-12.7, -9.8, -7.8], "rev-vdW-DF2": [-13.2, -10.2, -8.1], "optB88-vdW": [-12.3, -9.4, -7.5], "HSE06-D3(BJ)": [-12.5, -9.5, -7.7], "ωB97M-V": [-13.6, -10.4, -8.4], "spread": [1.3, 1.0, 0.9]}, "other_reactions": [{"equation": "aniline → NHPh* + H*, by N–H scission, opening one of the face's Si–O bonds", "r²SCAN+rVV10": {"reaction_energy_eV": 0.93}, "notes_on_the_results": {"doubts": ["At 400 °C its product mostly falls back."]}}]}}, "inhibitor_layers": {"Mo(110)": {"form": "a layer of C₆H₆N from aniline, held by N–Mo and C–Mo bonds (aniline → C₆H₆N* + ½ H₂)", "molecules_in_the_cell": 4, "molecules_per_nm2": 2.6, "height_Å": 2.8, "bonds_to_the_face": {"N–Mo": {"for_each_molecule": 2.2, "mean_Å": 2.29}, "C–Mo": {"for_each_molecule": 9.5, "mean_Å": 2.43}}, "share_of_the_face_hidden_from_above": 0.93, "widest_opening_from_above_Å": 1.1, "widest_opening_with_one_missing_Å": 4.7, "energy_of_adding_the_first_eV": {"r²SCAN+rVV10": -3.3, "rev-vdW-DF2": -3.06, "optB88-vdW": -2.84, "spread": "0.46 eV (14%)"}, "loss_by_H₂": {"equation": "C₆H₆N* + H₂ → aniline + H*", "doubts": ["Some of these results are doubtful; see the notes after them."], "top_eV": {"r²SCAN+rVV10": 1.12, "rev-vdW-DF2": 1.14, "optB88-vdW": 1.23, "spread": "0.11 eV (10%)"}, "note": "In r²SCAN+rVV10 its top is crossed far faster than this, and the rate is set by the escape of what leaves.", "reaction_energy_with_the_by_product_adsorbed_eV": {"r²SCAN+rVV10": -0.27, "rev-vdW-DF2": -0.11, "optB88-vdW": -0.04, "spread": "0.23 eV (85%)"}, "reaction_energy_with_the_by_product_in_the_gas_eV": {"r²SCAN+rVV10": 2.42, "rev-vdW-DF2": 2.2, "optB88-vdW": 2.02, "spread": "0.40 eV (17%)"}, "the_same_with_the_product_settled_to_a_lower_form_which_the_rates_do_not_use_eV": {"r²SCAN+rVV10": 2.03, "rev-vdW-DF2": 1.83, "optB88-vdW": 1.66, "spread": "0.37 eV (18%)"}, "vibrations": "calculated", "notes_on_the_results": {"doubts": ["A stretch of its way has no located saddle, and a higher one may lie there.", "One of its bonds parts where no saddle was located, so its saddle is that of another stage.", "The layer is crowded, in that its weakest molecule gains 0.5 eV less than a lone one in r²SCAN+rVV10. Any one molecule's loss can relieve that, so a fast loss may only thin the layer."]}}}, "H-terminated cristobalite": {"no_layer": "No layer was built, since by r²SCAN+rVV10 the whole molecule leaves within a second even at 100 °C, and no reaction that was found would leave a lasting product within an hour at 1 kPa and up to 400 °C."}}, "precursor_on_a_full_layer": {"Mo(110)": {"cell": "1.54 nm², with 140 atoms in the slab and its layer, 2×2 k-points and a cutoff of 510 eV", "doubts": ["Some of these results are doubtful; see the notes after them."], "whole_molecule": {"held_by": "the charge that it has traded with the surface, with hydrogen bonding of its Cl to an inhibitor's H", "shortest_distances_Å": {"its Cl to an inhibitor's H": 2.27}, "height_of_its_Mo_above_the_undisturbed_layer's_highest_heavy_atom_Å": 3.3, "bader_charge_of_the_bound_molecule_e": -0.88, "binding_energy_eV": {"r²SCAN+rVV10": -2.32, "rev-vdW-DF2": -1.84, "optB88-vdW": -2.09, "spread": "0.48 eV (21%)"}, "vibrations": "estimated", "desorption": {"log10_prefactor_per_second_at_400_C": 16.8, "log10_rate_constant_per_second": {"r²SCAN+rVV10": [-4.1, 0.6, 3.5], "rev-vdW-DF2": [0.5, 4.1, 6.4], "optB88-vdW": [-2.0, 2.3, 4.9], "spread": [4.6, 3.5, 2.9]}}}, "fastest_reaction_by_r²SCAN+rVV10_at_400_C": {"equation": "[C₆H₅N]H* + MoCl₅ → [C₆H₅N]MoCl₄* + HCl, where the inhibitor's group is in square brackets", "sort": "an attack at the inhibitor's own N–H", "lengths_at_its_top_Å": {"N–H, parting": 1.53, "H–Cl, forming": 1.43, "Mo–N, forming": 1.88}, "barrier_eV": {"r²SCAN+rVV10": 1.76, "rev-vdW-DF2": 1.5, "optB88-vdW": 1.49, "spread": "0.27 eV (15%)"}, "reaction_energy_with_the_by_product_in_the_gas_eV": {"r²SCAN+rVV10": -0.73, "rev-vdW-DF2": -0.54, "optB88-vdW": -0.74, "spread": "0.20 eV (27%)"}, "desorption_barrier_of_the_by_product_eV": {"r²SCAN+rVV10": 0.6, "rev-vdW-DF2": 0.57, "optB88-vdW": 0.63, "spread": "0.06 eV (10%)"}, "vibrations": "estimated", "log10_prefactor_per_second_at_400_C": 12.0}, "note_on_the_rates": "They take the molecule to wait as the bound ion, whose coverage isn't known. An empty site's rate, which is an upper limit, has a log10 of 2.3 at 400 °C in r²SCAN+rVV10.", "log10_rate_of_the_fastest_reaction_per_site_per_second": {"r²SCAN+rVV10": [-1.2, 1.1], "rev-vdW-DF2": [-2.4, 0.5, 0.4], "optB88-vdW": [-2.3, 0.9, 2.0]}, "notes_on_the_results": {"doubts": ["The bound precursor is partly or wholly an ion, with no bond to the face or the layer. Such ions repel, so this binding holds only for about one to a cell, and doesn't show that they would fill the sites. No hybrid checked that transfer of charge, which semilocal functionals tend to overstate."]}}}, "precursor_on_a_layer_with_one_molecule_missing": {"Mo(110)": {"cell": "1.54 nm², with 127 atoms in the slab and its layer, 2×2 k-points and a cutoff of 510 eV", "not_searched": ["No further reaction was searched, since in the learned potential the precursor reacts freely with the face itself."], "whole_molecule": {"held_by": "bonding of its Mo to the face's Mo and bonding of its Cl to the face's Mo", "shortest_distances_Å": {"its Cl to the face's Mo": 2.48, "its Mo to the face's Mo": 2.53}, "height_of_its_Mo_above_the_undisturbed_layer's_highest_heavy_atom_Å": -0.2, "bader_charge_of_the_bound_molecule_e": -2.05, "binding_energy_eV": {"r²SCAN+rVV10": -6.45, "rev-vdW-DF2": -5.9, "optB88-vdW": -5.85, "spread": "0.60 eV (9%)"}, "vibrations": "estimated", "desorption": {"log10_prefactor_per_second_at_400_C": 18.1, "log10_rate_constant_per_second": {"r²SCAN+rVV10": [-42.8, -29.2, -20.6], "rev-vdW-DF2": [-37.5, -25.1, -17.2], "optB88-vdW": [-37.0, -24.7, -16.9], "spread": [5.8, 4.5, 3.7]}}}, "fastest_reaction_by_r²SCAN+rVV10_at_400_C": {"equation": "MoCl₅ → MoCl₄* + Cl*", "doubts": ["Some of these results are doubtful; see the notes after them."], "sort": "scission of its Mo–Cl bond", "reaction_energy_eV": {"r²SCAN+rVV10": -6.49, "rev-vdW-DF2": -5.87, "optB88-vdW": -5.77, "spread": "0.72 eV (11%)"}, "vibrations": "from the clean face and estimated", "notes_on_the_results": {"doubts": ["No barrier was found on the path to its product, so its rate is an upper limit.", "That nothing hinders its way from the gas is the learned potential's finding alone."]}}, "log10_rate_of_the_fastest_reaction_per_site_per_second": {"r²SCAN+rVV10": [4.1, 4.1, 4.0], "rev-vdW-DF2": [4.1, 4.1, 4.0], "optB88-vdW": [4.1, 4.1, 4.0], "spread": [0.0, 0.0, 0.0]}}}, "comparison": {"about": "These are calculated steps on ideal slabs, and no forecast of whether or where a film grows, even where the methods agree. A rule that we built on such steps called 22 of 50 published cases of selective deposition rightly (44%), where always saying “no selectivity” gets 25. What follows comes from the same states as the rates above. The precursor's uptake is how often an empty site gains it for at least a second. Where the bound molecule stays that long, every collision is assumed to count, less any that a calculated saddle before that state turns back. Otherwise it's the collisions times the chance of its likeliest reaction that leaves its central atom there. It has a range where a product can fall back or carry that atom off, or where the whole molecule, if it ignored its neighbours, would fill most sites but leaves within a second, as the further step that uses that state up takes a second or no time. Where r²SCAN+rVV10 has a by-product leave within that second, its calculated exit is the further step, and gives no range. By our own criterion the inhibitor stays where a lone molecule takes the layer's form within 100 s at 100 Pa, and then can't return to the gas within a second. A form that loses an H to a metal, or an acidic one to a bare metallic nitride's N or a metal's adsorbed O (whose hop to the metal is assumed), stays instead unless it's over 0.2 eV uphill in free energy, with that H adsorbed or gone as H₂ at 0.1 Pa, and always where we lack the H's energy. The layer is then taken to be complete, unless heat removes one of its molecules, or takes one over the top of a scission on a metal (other than a β hydrogen's), within a second, which may only thin it, and the precursor then has no rate. Nor has it where a form that wouldn't last crosses such a top, or loses one of two fragments other than H, sooner than it returns to the gas. Otherwise, where no form stays the surface is taken to be clean, though a few molecules may still break there, and where only another form does, whose layer wasn't calculated, the precursor has no rate. A layer is full by our own cut-off on what a further molecule gains, and a missing molecule's site is as it was before the inhibitor came. Further bonds, cross-links and reactions of a molecule's leftover ligands are left out, and only a few sorts of loss were searched. A form that has given off a by-product is assumed not to return, though on a hydroxylated oxide it might, by taking a neighbouring OH's proton.", "the_inhibitor's_fate": {"Mo(110)": {"note": "These leave out its decomposition, which has no calculated rate.", "r²SCAN+rVV10": ["stays unless it decomposes", "stays unless it decomposes", "stays unless it decomposes"], "rev-vdW-DF2": ["stays unless it decomposes", "stays unless it decomposes", "stays unless it decomposes"], "optB88-vdW": ["stays unless it decomposes", "stays unless it decomposes", "stays unless it decomposes"]}, "H-terminated cristobalite": {"r²SCAN+rVV10": ["reacts too slowly to stay", "reacts too slowly to stay", "reacts too slowly to stay"], "rev-vdW-DF2": ["reacts too slowly to stay", "reacts too slowly to stay", "reacts too slowly to stay"], "optB88-vdW": ["reacts too slowly to stay", "reacts too slowly to stay", "reacts too slowly to stay"], "HSE06-D3(BJ)": ["reacts too slowly to stay", "reacts too slowly to stay", "reacts too slowly to stay"], "ωB97M-V": ["reacts too slowly to stay", "reacts too slowly to stay", "reacts too slowly to stay"]}}, "log10_of_the_precursor's_uptake_on_Mo(110)_over_that_on_H-terminated cristobalite": {"without the inhibitor": {"r²SCAN+rVV10": ["9.0 to 13.2", "8.0 to 11.3", "7.4 to 10.1"], "rev-vdW-DF2": ["10.0 to 14.5", "8.8 to 12.3", "8.0 to 10.9"], "optB88-vdW": ["8.5 to 13.1", "7.6 to 11.3", "7.0 to 10.0"], "spread": [1.5, 1.2, 1.0]}}, "at_400_C": {"the inhibitor": "By r²SCAN+rVV10, on Mo(110) the inhibitor stays unless it decomposes, and on H-terminated cristobalite it reacts too slowly to stay. On Mo(110) no rate is given for the layer's loss by heat. The film's own surface is like Mo(110), so in this model further doses of the inhibitor would fare on the film as they do there.", "without the inhibitor": "By r²SCAN+rVV10, on Mo(110) the precursor binds by 6.8 eV and stays, and is assumed to be taken up at every collision, which is an upper limit, as any barrier on its way in is left out. On H-terminated cristobalite the precursor is taken up by reacting (Si–H* + MoCl₅ → Si–MoCl₄* + HCl), at about 10^-7 s⁻¹, or at about 10^-4 s⁻¹ if the product of another path (Si–H* + MoCl₅ → Si–Cl* + MoHCl₄), which can fall back or desorb, is used up at once. On H-terminated cristobalite the precursor also reacts and leaves again (Si–H* + MoCl₅ → Si–Cl* + MoHCl₄), at about 10^-4 s⁻¹, which doesn't deposit its central atom but changes the face. Its calculated uptake is at least tenfold faster on Mo(110) by all 3 methods."}}, "run_times": {"about": "Measured hours of all the calculations that this pair draws on, most of which other records share. A card is a GPU.", "programs": ["dft", "dft", "PET-MAD-S 1.6.0", "simple-dftd3 1.7"], "r²SCAN+rVV10": {"core_hours": 1158.84, "card_hours": 0.94}, "rev-vdW-DF2": {"core_hours": 107.18}, "optB88-vdW": {"core_hours": 104.35}, "HSE06-D3(BJ)": {"core_hours": 54.39}, "ωB97M-V": {"core_hours": 30.65}, "searches, and other runs": {"core_hours": 337.16, "card_hours": 0.21}}}